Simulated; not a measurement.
{"formula": "TaN", "space_group": "P-6m2", "property": "dilute substitutional solute", "of": {"solute": "Co"}, "method": {"name": "r²SCAN supercell, relaxed in a fixed cell and corrected for its strain", "program": "dft", "known_error": "In pure non-magnetic metals, plain r²SCAN missed 22 measured heats of solution by 0.13 eV on average and up to 0.5, 32 changes of volume by 0.6 Å³ and up to 3.8, with transition metals' the worst, and 18 bindings with a vacancy by 0.07 eV and up to 0.2, and all three heats at saturation were 0.3 to 0.7 eV too high; no compound was checked."}, "notes": ["One atom of Co took the place of one of Ta or N in a supercell of 64 atoms that repeats every 9.7 Å, and the atoms were relaxed in the fixed cell. Each of two unlike sites was calculated.", "No site between the atoms was calculated. Each relaxation kept its starting symmetry, so a lower form with less would have been missed. Zero-point motion and the entropy of vibrations are left out.", "The values leave out spin–orbit coupling.", "The remaining notes are on the crystal's structure and ground state.", "A real form can lie above another if it is made at high pressure or temperature. DFT can also misrank two forms, as r²SCAN puts rutile above anatase, and hcp Co above bcc."], "values": {"replaces": "Ta", "heat_of_solution_from_its_element_eV": 2.01, "chemical_potential_of_the_replaced_atom_for_that_heat_from_its_element_eV": -1.59, "heat_of_solution_at_saturation_eV": 2.01, "change_of_volume_Å3_per_solute_atom": -2.7, "solute_moment_μB": 1.6}, "structure": {"cell": {"a": 2.936, "c": 2.885}, "sites": [["Ta", "1a", 0, 0, 0], ["N", "1d", "1/3", "2/3", 0.5]], "relaxed_in": "r²SCAN", "starting_structure": "a measured one from the Crystallography Open Database"}, "ground_state": {"method": "r²SCAN", "program": "dft", "energy_above_hull_meV_per_atom": 22, "magnetic_order": "none"}, "notes_on_the_results": {"notes": ["Its heat of solution on Ta is 2.01 eV, counted from ferromagnetic fcc Co (space group Fm-3m, lower in r²SCAN than its usual form). That is for the growth of the host that favours the solute most, with a chemical potential, counted from the element at 0 K, of −1.59 eV for Ta, in equilibrium with solid Ta₃N₅ from the Materials Project. It would be 6.24 eV on N, in the growth that favours each. So those differences aren't site preferences. In a growth in which the host is poorest in Ta, the Co prefers the site of Ta to that of N by 5.39 eV. In a growth in which the host is poorest in N, the Co prefers the site of Ta to that of N by 3.07 eV. None of the compounds of Co that were calculated would form first in that growth, so the heat at saturation is the same. The higher that is, the less dissolves. r²SCAN puts the magnetic metal Co too low in energy beside many of its compounds, so a heat that is counted from it may be some tenths of an eV too high, above all where the solute loses its moment.", "Relaxing moves the nearest atoms: 6 N by 0.08 Å outwards on average. By the cell's stress and the host's bulk modulus, each atom of Co would shrink the crystal by 2.7 Å³, or 25% of a mean atom's volume. The Co has a moment of 1.61 μB. A real solute's may fluctuate or be screened, which this calculation can't show, and its size and heat depend on it. The cell has a net moment of 1.79 μB, along the solute's.", "The remaining notes are on the crystal's structure and ground state.", "The crystal lies 22 meV per atom above another structure of this formula, a measured one (COD 2106407) in space group P-62m."]}, "run_times": {"this_property": ["Choice of a supercell: 3 s on 16 vCPUs (Intel Xeon).", "r²SCAN single point, 3 runs (2 atoms, 6,912 k-points): 11 to 13 s each on 4 vCPUs (Intel Xeon), summing to 36 s.", "r²SCAN single point, 4 runs (64 atoms): from 68 s (3×3×3 k-mesh, spin-polarised) to 5.1 min (6×6×6 k-mesh, spin-polarised) on 16 vCPUs (AMD EPYC), summing to 10 min.", "r²SCAN relaxation in a fixed cell, 7 runs (64 atoms, 3×3×3 k-mesh): from 39 s (4 steps) to 2.1 min (spin-polarised, 5 steps) on 16 vCPUs (AMD EPYC), summing to 8.8 min.", "Together these used 5.1 vCPU-hours.", "Its runs, timed or not, include those on the perfect crystal, but not any shared ones behind its elements' energies and its competing phases."]}}